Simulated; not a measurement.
{"material": "bilayer HfSe₃", "family": "van der Waals bilayers", "design": {"layer": "HfSe3"}, "joint": "bilayer HfSe₃", "method": "Two layers in vacuum, at 0 K, with their atoms and lattice relaxed in r²SCAN+rVV10 (PAW, 500 eV, and 700 eV for the lattice). They are also pressed up to 1.2 Å closer and relaxed again, and the lower minimum is kept. Stiffnesses are those between the layers' centres of mass, with each plane of atoms free to move as a whole, and that for shear is the mean of two directions. The parted layers keep the joint's lattice. Where a crystal has two unlike gaps that alternate, only one is calculated. Band gaps are found on a k-mesh, where any spin–orbit shift is r²SCAN's, and any shift to HSE06 is interpolated from a mesh that may be coarser. Energies and forces have no spin–orbit coupling or dipole correction. No other stacking, magnetic order or charge-density wave is sought.", "check_against_measurements": {"summary": "Against the shear modes of few-layer graphene, hBN and 18 stacks of chalcogenides, measured by Raman scattering or pump and probe, the mean shear stiffness was 38% off in a change between two of them, and it met the check's bar only without Bi₂Te₃ (Zhao et al., 2014), which had been set aside beforehand. It was too low in every case, and by 26 to 62% in the tellurides, among them MnBi₂Te₄ (Bartram et al., 2022), the only magnet or ternary, and one crystal's softer direction was threefold off (Froehlicher et al., 2017). Against breathing modes the normal stiffness was too low in 17 of 20 crystals, and most of its error is from Bi₂Te₃ and MnBi₂Te₄, whose measurements others contradict. The gap was 0.15 Å wider on average than 26 bulk crystals' (Crystallography Open Database), or 0.08 Å without the four whose outermost atoms are pnictogens. The work of separation missed its bar, and at 0.19 J/m² off in a change did no better than predicting none.", "properties": {"shear stiffness": {"bar": "met", "least_change_taken_as_resolved": "40%"}, "normal stiffness": {"bar": "missed, with an error in a change of 76% on all 20 crystals, against a bar of 28%, and 104% for predicting no change", "least_change_taken_as_resolved": "80%"}, "gap between the layers": {"bar": "missed, with an error in a change of 0.33 Å, against a bar of 0.15, and 0.64 for predicting no change", "least_change_taken_as_resolved": "0.35 Å"}}, "failed": {"work of separation": "an error in a change of 0.19 J/m², against a bar of 0.10 and 0.19 for predicting no change"}}, "start": "The layers began as they lie in a library's structure of the crystal, which a learned potential had relaxed. Their gap began at 3.95 Å. Once relaxed, they were pressed 1.2 Å closer and relaxed again, which led to the same energy, within 0.002 J/m².", "spins": "The calculation has no spin polarisation.", "k_mesh": [15, 10], "values": {"normal_stiffness_GPa_per_nm": 58.7, "breathing_mode_per_cm": 21.9, "breathing_mode_share_of_rigid_motion": 0.99, "shear_stiffness_GPa_per_nm": 16.0, "shear_modes_per_cm": [9.5, 13.1], "gap_between_outermost_nuclei_angstrom": 3.198, "nearest_atoms": "Se–Se", "nearest_distance_angstrom": 3.87, "work_of_separation_J_per_m2": 0.331, "rigid_pull_angstrom_and_J_per_m2": [[-0.358, 0.0618], [-0.178, 0.0127], [0.002, 0.0], [0.182, 0.0092], [0.362, 0.0304], [0.542, 0.0571], [0.722, 0.0854], [0.902, 0.1129], [1.082, 0.1383]], "one_layer_as_it_lies_in_the_joint": {"method": "HSE06 plus r²SCAN's spin–orbit shift", "band_gap_eV": 1.05}, "bilayer": {"method": "HSE06 plus r²SCAN's spin–orbit shift", "band_gap_eV": 0.9}}, "structure_before_relaxing": {"lattice_angstrom": [[3.7495, 0.0, 0.0], [0.0, 5.4482, 0.0], [0.0, 0.0, 32.4]], "symbols": ["Se", "Hf", "Se", "Se", "Hf", "Se", "Se", "Se", "Se", "Hf", "Se", "Se", "Hf", "Se", "Se", "Se"], "positions_angstrom": [[2.812, 4.731, 8.034], [0.937, 3.537, 9.65], [2.812, 2.342, 8.036], [2.812, 3.537, 11.632], [2.812, 0.813, 12.611], [0.937, 0.813, 10.629], [0.937, 5.067, 14.227], [0.937, 2.009, 14.225], [2.812, 3.633, 18.173], [0.937, 2.439, 19.789], [2.812, 1.244, 18.175], [2.812, 2.439, 21.771], [2.812, 5.163, 22.75], [0.937, 5.164, 20.768], [0.937, 3.97, 24.366], [0.937, 0.911, 24.364]], "layer": [0, 0, 0, 0, 0, 0, 0, 0, 1, 1, 1, 1, 1, 1, 1, 1]}, "structure": {"lattice_angstrom": [[3.7252, 0.0, 0.0], [0.0, 5.4097, 0.0], [0.0, 0.0, 30.24]], "symbols": ["Se", "Hf", "Se", "Se", "Hf", "Se", "Se", "Se", "Se", "Hf", "Se", "Se", "Hf", "Se", "Se", "Se"], "positions_angstrom": [[2.794, 4.769, 7.342], [0.931, 3.591, 8.956], [2.794, 2.411, 7.344], [2.794, 3.592, 10.92], [2.794, 0.886, 11.89], [0.931, 0.885, 9.926], [0.931, 5.13, 13.52], [0.931, 2.078, 13.486], [2.794, 3.509, 16.718], [0.931, 2.343, 18.348], [2.794, 1.151, 16.752], [2.794, 2.344, 20.312], [2.794, 5.048, 21.282], [0.931, 5.047, 19.318], [0.931, 3.87, 22.896], [0.931, 0.819, 22.894]], "layer": [0, 0, 0, 0, 0, 0, 0, 0, 1, 1, 1, 1, 1, 1, 1, 1]}, "run_times": ["r²SCAN+rVV10 relaxation of the lattice in the DFT code, 2 runs (16 atoms): 400 to 438 s each on 16 vCPUs (AMD EPYC).", "r²SCAN+rVV10 relaxation, 3 runs (8 to 16 atoms): 20 to 129 s each on 16 vCPUs (AMD EPYC, Intel Xeon).", "r²SCAN+rVV10 single points, 9 runs (16 atoms): 106 to 1,460 s each on 16 vCPUs (AMD EPYC, Intel Xeon).", "r²SCAN+rVV10 band edges, 4 runs (8 to 16 atoms): 17 to 72 s each on 16 vCPUs (AMD EPYC, Intel Xeon).", "r²SCAN spin–orbit band edges (8 atoms): 358 s on 16 vCPUs (AMD EPYC).", "HSE06 band edges, 2 runs (8 to 16 atoms): 192 to 533 s each on 16 vCPUs (Intel Xeon).", "r²SCAN spin–orbit band edges (16 atoms): 166 s on 60 vCPUs (AMD EPYC)."]}